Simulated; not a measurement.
{"formula": "MgHf2Rh4Zn", "space_group": "R-3m", "property": "Bader charges", "method": {"name": "r²SCAN, with Bader's analysis of the density", "program": "our DFT code", "known_error": "In our tests on over 100 crystals, our DFT code's and VASP's mean charges of an element differed by 0.01 e in the median, and by about 0.3 e at most, in perchlorates, where our DFT code's match a calculation with all the electrons."}, "notes": ["Sites are numbered by element in the order of the structure's list, and are given only where an element's atoms differ by 0.05 e or more.", "A Bader charge is not an oxidation state: in a salt it's usually smaller, and in an alloy it also counts how the atoms share the space.", "Our own script averages the atoms' charges, and gives any maximum of the density on a bond between two like atoms of a non-metal or metalloid to those atoms.", "Electrons between the atoms, as in an electride, count as an atom's unless the density has a maximum there.", "The values leave out spin–orbit coupling."], "values": {"mean_charges_e": {"Mg": 1.59, "Hf": 1.7, "Rh": -1.31, "Zn": 0.25}, "charges_of_unlike_sites_e": {"Rh1": -1.18, "Rh2": -1.44}, "mean_basin_volumes_Å3": {"Mg": 5.1, "Hf": 12.5, "Rh": 20.4, "Zn": 12.1}}, "structure": {"cell": {"a": 4.437, "c": 21.763}, "sites": [["Mg", "3a", 0, 0, 0], ["Hf", "6c", 0, 0, 0.2483], ["Rh", "6c", 0, 0, 0.1252], ["Rh", "6c", 0, 0, 0.3753], ["Zn", "3b", 0, 0, 0.5]], "relaxed_in": "r²SCAN", "starting_structure": "a calculated one from the Alexandria database"}, "ground_state": {"method": "r²SCAN", "program": "our DFT code", "energy_above_hull_meV_per_atom": 3, "magnetic_order": "none"}, "run_times": {"this_property": ["Our DFT code, r²SCAN single point with Bader charges (8 atoms, 864 k-points): 26 s on 4 vCPUs (AMD EPYC)."]}}